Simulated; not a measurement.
{"formula": "LaB2C2", "space_group": "P4/mbm", "property": "dilute substitutional solute", "of": {"solute": "N", "on_the_site_of": "C"}, "method": {"name": "r²SCAN supercell, relaxed in a fixed cell and corrected for its strain", "program": "dft", "known_error": "In pure non-magnetic metals, plain r²SCAN missed 22 measured heats of solution by 0.13 eV on average and up to 0.5, 32 changes of volume by 0.6 Å³ and up to 3.8, with transition metals' the worst, and 18 bindings with a vacancy by 0.07 eV and up to 0.2, and all three heats at saturation were 0.3 to 0.7 eV too high; no compound was checked."}, "notes": ["One atom of N took the place of one of C in a supercell of 80 atoms that repeats every 10.8 Å, and the atoms were relaxed in the fixed cell.", "Only the kinds of vacancy beside the solute were calculated, and the host's commonest may be another."], "values": {"replaces": "C", "heat_of_solution_from_its_element_eV": -1.38, "chemical_potential_of_the_replaced_atom_for_that_heat_from_its_element_eV": -0.46, "heat_of_solution_at_saturation_eV": 1.16, "change_of_volume_Å3_per_solute_atom": -2.9, "strongest_binding_with_a_neighbouring_vacancy_eV": 1.53, "that_vacancy_is_of": "B"}, "structure": {"cell": {"a": 5.39, "c": 4}, "sites": [["La", "2a", 0, 0, 0], ["B", "4h", 0.1379, 0.6379, 0.5], ["C", "4h", 0.339, 0.839, 0.5]], "relaxed_in": "r²SCAN", "starting_structure": "a measured one from the Crystallography Open Database"}, "ground_state": {"method": "r²SCAN", "program": "dft", "energy_above_hull_meV_per_atom": 0, "magnetic_order": "none"}, "notes_on_the_results": {"notes": ["Its heat of solution on C is −1.38 eV, counted from N₂ molecules, so dissolving it gives off heat. That is for the growth of the host that favours the solute most, with a chemical potential, counted from the element at 0 K, of −0.46 eV for C, in equilibrium with solid LaB₄ from the Materials Project and solid LaBC from the Materials Project. At saturation the heat on C is 1.16 eV, with chemical potentials, counted from the elements at 0 K, of −2.24 eV for N and −0.16 eV for C, in equilibrium with solid LaB₆ from the Materials Project, solid BN from the Materials Project and solid LaBN₂ from the Materials Project. The higher the heat at saturation, the less dissolves there. The other elements' sites weren't calculated, and may be cheaper.", "Relaxing moves the nearest atoms: 3 B by 0.02 Å inwards on average. The N stays on the site, and as nearest neighbours has 3 B at 1.51 to 1.59 Å. By the cell's stress and the host's bulk modulus, each atom of N would shrink the crystal by 2.9 Å³, or 25% of a mean atom's volume. This state has no moments, and no run started with one on the solute.", "Its binding energy with a vacancy of B at 1.53 Å is 1.53 eV, so they attract. There the N, which is on C, moves 0.16 Å away from the empty site. With other neighbours it is 1.24 eV for B at 1.62 Å, −0.17 eV for C at 2.86 Å, −0.23 eV for C at 2.45 Å and −0.89 eV for C at 2.86 Å. Each is counted from the solute and the vacancy in cells of their own, with every cell corrected for its strain. A lone vacancy takes 2.41 eV on B and 2.49 eV on C, in the growth for which the heat of solution is given.", "No site between the atoms was calculated. Each cell was relaxed again after the N, or a lone vacancy's neighbour, had been pushed 0.3 Å off its place, so that no symmetry could hold it. That lowered the cell's energy by 0.42 eV for the pair with a vacancy of C at 2.45 Å, 0.44 eV for the lone vacancy of C and 0.36 eV for the pair with a vacancy of C at 2.86 Å, and the results above are for those forms. A lower form may still have been missed. Zero-point motion and the entropy of vibrations are left out."]}, "run_times": {"this_property": ["Choice of a supercell: 3 s on 16 vCPUs (AMD EPYC).", "r²SCAN single point, 3 runs (10 atoms, 1,600 k-points): 20 to 29 s each on 4 vCPUs, summing to 72 s.", "r²SCAN single point, 11 runs (200 k-points): from 1.7 min to 4.9 min (both of those: 79 atoms) on 16 vCPUs (AMD EPYC), summing to 29 min.", "r²SCAN relaxation in a fixed cell, 27 runs (16 k-points): from 23 s (80 atoms, 4 steps) to 79 s (79 atoms, 11 steps) on 16 vCPUs (AMD EPYC), summing to 18 min.", "Together these used 13 vCPU-hours.", "Its runs, timed or not, include those on the perfect crystal, but not any shared ones behind its elements' energies and its competing phases."]}}